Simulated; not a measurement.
{"film": "amorphous TeO₂", "guest": "Ca", "method": "Plane-wave PAW DFT in our DFT code, at Γ, in fixed periodic cells with one added atom of the guest. Many starts were proposed by a learned potential, and r²SCAN found every structure here, with a cutoff of 330 eV, coarse grids and a held total spin. Energies are single points at those structures, with a free spin and the program's search for lower electronic states, in r²SCAN, r²SCAN+rVV10 and PBEsol at 570 eV, and in HSE06 and DD-PBE0 at 510 eV. (The cutoffs are smooth, and the program's warnings quote their upper ends, 10% higher.) Another method may prefer another site, spin or path than r²SCAN's. DD-PBE0 is PBE0 with 1/ε∞ of exact exchange, here 0.22. A full shell with a wide gap was tested for a magnetic state only in r²SCAN. There is no spin–orbit coupling, and no thermal or zero-point term. A cell's highest filled and lowest empty Kohn–Sham levels are given where they lie at the guest, shifted for its images, which can put them outside the gap.", "cells": "The film is modelled by 6 periodic cells, with no surface, which were chosen from 8 for a low energy and a wide gap. First the learned potential PET-MAD-S 1.6 quenched them from the melt at a median rate of about 50 K/ps, with springs to keep hot anions from pairing. r²SCAN, in an earlier build of our DFT code, then aged each by keeping whichever of over 100 local disturbances lowered it, and r²SCAN+rVV10 relaxed it to zero stress. This record uses 2 of them.", "check_against_measurements": "We found no measured energy of solution or charge level to check these against. Ten ions' bonds in silica, two silicate glasses and As₂Se₃ were a mean of 3.7% from those in X-ray absorption, and mostly too long, which missed our mark of 3%. The measured ions have compensating charges nearby, which these lack, and six are in a glass of another composition.", "known_errors": "Cells scatter by a median 0.14 eV, and in 10 trials another seed's first search moved the stablest energy by a mean of 0.15 eV (each about 6% of a typical one), and at worst by 0.65 eV. In cells four times as large, 9 energies at charge +1 moved by a mean of 0.02 eV (about 1%), 16 at +2 by 0.10 eV (2%), and 10 at higher charges by 0.25 eV (5%), and at worst by 0.53 eV. About a tenth of charged sites have a potential that is centred away from the guest, and can be further off. VASP's r²SCAN, at the same structures, differed from 21 energies of solution by a mean of 0.04 eV (1.5%). A search twice as hard found a site over 0.1 eV lower for 16 of 81 charges, and ended that much higher for 3. Real films have rarer and deeper sites, and other defects, than a few small cells do, and their density may differ.", "film_alone": {"atoms_in_a_cell": {"O": 68, "Te": 34}, "density_g_per_cm3": 5.61, "r²SCAN_permittivity_at_Γ_as_a_median_of_three_cells": {"static": 24.56, "optical": 4.49}, "gap_at_Γ_eV": {"r²SCAN": 3.12, "r²SCAN+rVV10": 3.09, "PBEsol": 2.74, "HSE06": 3.91, "DD-PBE0": 4.42}}, "definitions": "An energy of solution is that of moving one atom from its own crystal (fcc Ca, relaxed in each semilocal method on a dense mesh), or from the vacuum, to the lowest site found in a cell. Any electrons go to or from the middle of that method's gap. A real contact sets another Fermi level, and each eV higher adds the charge × 1 eV, so a negative energy needn't mean that the metal dissolves. A charge is the whole cell's, and needn't be the guest's oxidation state. Its images are corrected by Kumagai and Oba's scheme. Charges from 0 to +2 were tried. A learned potential relaxed over 100 starts in a cell, in its voids and its bonds, and at each charge r²SCAN relaxed the lowest few and some others. In cell 1 r²SCAN also started from low sites found there for Ru, Rh and Ir. In cell 2 r²SCAN also started from low sites found there for Ni, Ir and Rh. The guest replaces no atom, so a slow reaction with the film could end lower. A charge has values only if r²SCAN leaves no loose electron, hole or spin in the film in at least half of the cells, though the film's own bonds may take up or give a pair of electrons. A level under 0 or over the gap lies in a band. Two of the film's atoms count as bonded up to 0.33 Å over their covalent radii's sum, unless both are Si, Ge, B or P and they share two or more N, O or C neighbours. A bond is listed as broken or made only if their distance also changes by over 0.5 Å, and a metal's contacts with metals, Si or Ge aren't listed.", "stablest_charge_at_mid-gap": {"r²SCAN": "+2", "r²SCAN+rVV10": "+2", "PBEsol": "+2", "HSE06": "+2", "DD-PBE0": "+2"}, "its_mean_energy_of_solution_eV": {"from_its_crystal": {"r²SCAN": -5.05, "r²SCAN+rVV10": -5.26, "PBEsol": -5.29}, "from_the_free_atom": {"r²SCAN": -7.16, "r²SCAN+rVV10": -7.49, "PBEsol": -7.4, "HSE06": -6.93, "DD-PBE0": -6.92}}, "mean_charge_levels_over_the_valence_edge_eV": {"r²SCAN": {"+2/0": 1.87}, "r²SCAN+rVV10": {"+2/0": 1.85}, "PBEsol": {"+2/0": 1.83}, "HSE06": {"+2/0": 2.44}, "DD-PBE0": {"+2/0": 2.69}}, "methods_agree_on": {"the_stablest_charge": true, "the_sign_from_its_crystal": true, "the_sign_from_the_free_atom": true}, "by_charge": {"0": {"mean_from_its_crystal_eV": {"r²SCAN": -4.44, "r²SCAN+rVV10": -4.66, "PBEsol": -4.36}, "mean_from_the_free_atom_eV": {"r²SCAN": -6.55, "r²SCAN+rVV10": -6.9, "PBEsol": -6.47, "HSE06": -5.96, "DD-PBE0": -5.95}, "r²SCAN_lowest_sites": {"cell 1": {"from_its_crystal_eV": -4.35, "film's_bonds_changed": {"broken": {"Te–O": 4}, "made": {"Te–O": 3}}, "neighbours_Å": "O 2.26, O 2.36, O 2.38, O 2.40, O 2.43, O 2.50, O 2.71", "guest's_Bader_charge_e": 1.62, "cell's_moment_μB": 0, "atoms_within_3.6_Å_of_the_guest_xyz": "O -0.02 2.20 -0.54; O 1.28 -1.81 0.82; O -2.36 -0.07 0.32; O 0.05 -1.70 -1.70; O 0.55 0.24 2.35; O 2.18 0.01 -1.23; O -1.03 0.52 -2.46; Te -2.29 -2.09 1.03; Te 0.74 -3.14 -0.69; Te 1.24 -1.42 2.80; Te -1.13 2.50 -2.05; O -2.00 -1.16 2.74"}, "cell 2": {"from_its_crystal_eV": -4.54, "film's_bonds_changed": {"broken": {"Te–O": 2}, "made": {"Te–O": 1}}, "neighbours_Å": "O 2.31, O 2.33, O 2.33, O 2.35, O 2.44, O 2.65, Te 3.56", "guest's_Bader_charge_e": 1.61, "cell's_moment_μB": 0, "highest_filled_level": {"over_the_film's_valence_edge_eV": 0.82, "share_on_the_guest": 0.03}, "atoms_within_3.6_Å_of_the_guest_xyz": "O 2.09 -0.97 0.25; O -1.37 1.88 -0.02; O -1.33 0.12 -1.91; O -1.73 -0.88 1.33; O 0.90 -0.94 -2.06; O -0.34 1.44 2.19; O 1.12 -1.01 2.80; Te 0.10 3.03 1.26; Te 1.82 -2.45 -1.38; O 2.58 1.04 1.99; Te -2.26 0.40 2.58; Te -2.35 1.94 -1.65; Te 2.81 -0.84 1.98; Te 1.94 2.22 -2.00"}}}, "+2": {"mean_from_its_crystal_eV": {"r²SCAN": -5.05, "r²SCAN+rVV10": -5.26, "PBEsol": -5.29}, "mean_from_the_free_atom_eV": {"r²SCAN": -7.16, "r²SCAN+rVV10": -7.49, "PBEsol": -7.4, "HSE06": -6.93, "DD-PBE0": -6.92}, "r²SCAN_lowest_sites": {"cell 1": {"from_its_crystal_eV": -4.87, "charge_correction_in_that_eV": 0.28, "film's_bonds_changed": {"broken": {"Te–O": 2}, "made": {"Te–O": 1}}, "neighbours_Å": "O 2.28, O 2.36, O 2.36, O 2.42, O 2.56, O 2.58, O 2.66", "guest's_Bader_charge_e": 1.65, "cell's_moment_μB": 0, "atoms_within_3.6_Å_of_the_guest_xyz": "O -0.39 2.06 -0.90; O 2.03 -0.02 -1.19; O -0.78 -2.01 0.95; O -2.42 -0.03 -0.02; O -0.10 -1.48 -2.08; O 1.75 -1.26 1.42; O -0.16 0.13 2.65; Te 0.59 -1.58 2.83; Te -2.67 -1.94 0.83; O 2.40 2.33 0.90; Te 0.38 -3.22 -1.25; O -1.51 0.38 -3.12; O 0.74 1.35 -3.24"}, "cell 2": {"from_its_crystal_eV": -5.24, "charge_correction_in_that_eV": 0.29, "film's_bonds_changed": {"broken": {"Te–O": 6}, "made": {"Te–O": 4}}, "neighbours_Å": "O 2.28, O 2.31, O 2.38, O 2.38, O 2.41, O 2.42, O 2.92", "guest's_Bader_charge_e": 1.63, "cell's_moment_μB": 0, "atoms_within_3.6_Å_of_the_guest_xyz": "O -1.67 1.28 0.87; O -0.26 -2.05 1.05; O -0.93 1.32 -1.74; O 1.76 1.60 -0.03; O 2.15 -1.05 -0.23; O 0.17 -1.42 -1.95; O 1.12 -0.55 2.64; Te 1.53 -2.28 1.99; Te 3.36 0.68 -0.20; Te 2.01 -1.80 -2.17; Te 0.24 2.67 -2.32"}}}}, "charges_with_no_value": {"+1": "In r²SCAN much of the spin lies in the film, away from the guest, in most or all of the cells."}, "run_times": ["the guest's starting places, by geometry alone, 2 runs: 5 s each on 4 vCPUs (AMD EPYC 9755).", "relaxations with a learned potential, and not DFT, 12 runs (103 atoms): 7 to 35 s each on one shared H100.", "relaxations at each charge, in r²SCAN at the searches' cutoff, in our DFT code, 2 runs (103 atoms): 57 to 65 s each on one H100.", "relaxations at each charge, in r²SCAN at the searches' cutoff, in our DFT code, 6 runs (103 atoms): 254 to 470 s each on 4 vCPUs (AMD EPYC 9755).", "single points in r²SCAN, then r²SCAN+rVV10, then PBEsol, with the search for lower states, in our DFT code, 6 runs (102 to 103 atoms): 82 to 144 s each on 8 vCPUs (AMD EPYC, AMD EPYC 9755).", "single points in HSE06, then DD-PBE0, with the search for lower states, in our DFT code, 2 runs (102 atoms): 13 to 18 s each on one H200.", "relaxations of the film with the guest taken out, in r²SCAN at the searches' cutoff, in our DFT code, 2 runs (102 atoms): 175 to 454 s each on 4 vCPUs (AMD EPYC 9755).", "single points in r²SCAN, with the search for lower states, in our DFT code, 2 runs (102 atoms): 77 to 185 s each on 8 vCPUs (AMD EPYC 9755).", "single points in HSE06, then DD-PBE0, with the search for lower states, in our DFT code, 4 runs (103 atoms): 15 to 22 s each on one H100.", "the free atom in r²SCAN, in our DFT code (1 atoms): 54 s on 8 vCPUs (AMD EPYC).", "the free atom in r²SCAN+rVV10, in our DFT code (1 atoms): 56 s on 8 vCPUs (AMD EPYC).", "the free atom in PBEsol, in our DFT code (1 atoms): 7 s on 8 vCPUs (AMD EPYC).", "the free atom in HSE06, in our DFT code (1 atoms): 33 s on 8 vCPUs (AMD EPYC).", "the free atom in DD-PBE0, in our DFT code (1 atoms): 33 s on 8 vCPUs (AMD EPYC).", "the guest's own crystal, relaxed in r²SCAN, in our DFT code (1 atoms): 35 s on 8 vCPUs (AMD EPYC).", "the guest's own crystal, relaxed in r²SCAN+rVV10, in our DFT code (1 atoms): 47 s on 8 vCPUs (AMD EPYC).", "the guest's own crystal, relaxed in PBEsol, in our DFT code (1 atoms): 14 s on 8 vCPUs (AMD EPYC)."]}